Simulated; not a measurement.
{"formula": "Cu2InSn", "space_group": "Pmm2", "property": "optical response and colour of a metal", "method": {"name": "r²SCAN", "program": "dft", "known_error": "In our tests on 21 metals, its reflectance near 633 nm missed the measured one by 4 percentage points in the median, but by 19 to 28 in copper, TiN and AuAl₂, and in an earlier test by 38 in VN."}, "notes": ["The spectrum is that of independent particles, without local fields or spin–orbit coupling. The free electrons' damping isn't calculated, but taken as 0.1 eV. The transitions between bands are smeared by 0.1 eV, and their lifetimes, which would smooth peaks and dips, are left out.", "A reflectance is a flat surface's at normal incidence, and the colour is that of its mirror reflection in daylight. They and ε are means over polarisations. The film is free-standing and has that mean ε, and the sunlight is AM1.5G. The sphere is far smaller than the wavelength, and a value for a range is a mean over photon energy.", "r²SCAN puts the filled d bands of Cu too high, so any transitions from them begin too low, in a true metal by some tenths of an eV.", "The lowest plasmon is taken as the first energy at which ε₁ rises through zero with an ε₂ under 2, or under 5 if that zero is sharp. The strongest peak of energy loss can lie far higher. Over 8 eV ε₁ often grazes zero, so the plasmon can be many eV wide, and another zero could have counted. Its energy hasn't been tested against measurement.", "The remaining notes are on the crystal's structure and ground state.", "r²SCAN puts grey tin, the reference for Sn, about 0.1 eV per atom too far below white tin, the metal (against the real difference in Mehl et al., arXiv:2010.07168). So a metal's formation energy can be about 0.1 eV too high for each Sn atom, as our fit to measured intermetallics also finds, with a wide scatter. That changes its energy above the hull only where elemental Sn is a competing phase."], "values": {"unscreened_plasma_energy_of_free_electrons_eV": 6.12, "least_unscreened_plasma_energy_over_polarisations_eV": 5.81, "polarisation_of_plasmon_and_onset": "none, as they are those of the mean ε", "lowest_plasmon_eV": 12.44, "interband_onset_eV": null, "reflectance_percent": {"450 nm": 75, "550 nm": 76, "633 nm": 75, "650 nm": 75}, "permittivity_at_633_nm": {"ε1": -19, "ε2": 20}, "interband_ε2": {"0.5 eV": 92, "0.75 eV": 74, "1 eV": 61, "1.25 eV": 45, "1.5 eV": 26, "2 eV": 20, "3 eV": 7.0, "5 eV": 5.8}, "plasmonic_quality_−ε1/ε2_at_633_nm": 0.94, "colour_CIELAB": {"L*": 90, "a*": -2, "b*": 1, "C*": 2}, "sunlight_absorbed_by_an_opaque_piece_percent": 22, "daylight_through_a_10_nm_film_percent": 19, "width_of_hyperbolic_range_eV": 0.0, "absorption_of_a_small_sphere_in_water_um2_per_um3": {"400 to 700 nm": 13, "700 to 1350 nm": 2.3}, "mean_interband_ε2_from_800_to_2500_nm": 57}, "structure": {"cell": {"a": 4.52, "b": 5.333, "c": 9.28}, "sites": [["Cu", "1a", 0, 0, 0], ["Cu", "1b", 0, 0.5, 0.4972], ["Cu", "2g", 0, 0.2479, 0.7495], ["Cu", "2g", 0, 0.2498, 0.2492], ["In", "1c", 0.5, 0, 0.1667], ["In", "1c", 0.5, 0, 0.8354], ["In", "1d", 0.5, 0.5, 0.3307], ["Sn", "1a", 0, 0, 0.4973], ["Sn", "1b", 0, 0.5, 0.0007], ["Sn", "1d", 0.5, 0.5, 0.6646]], "relaxed_in": "r²SCAN", "starting_structure": "a calculated one, made by putting other elements into a structure from the Materials Project or the Crystallography Open Database and relaxing it with the learned potential PET-OMat"}, "ground_state": {"method": "r²SCAN", "program": "dft", "energy_above_hull_meV_per_atom": 64, "magnetic_order": "none"}, "notes_on_the_results": {"notes": ["The free electrons' plasma energy is 6.12 eV (6.3 along a, 5.8 along b and 6.2 along c). With the transitions between bands, the lowest plasmon lies at 12.44 eV, where the mean ε₁ rises through zero and ε₂, with the free electrons' part, is 0.72.", "Up to 8 eV, the mean ε₂ of the transitions between bands has a local peak of 8.6 at 4.2 eV. It is already over 1 at 0.3 eV, the lowest energy that is looked at, so no onset is given. A clear window, in which it stays under 1 just above the plasmon, is looked for only where the plasmon lies under 5 eV.", "Between 0.5 and 5 eV, a small sphere of it in water absorbs with its most prominent peak at 3.88 eV, where its cross-section for each volume is 63 μm² per μm³ and ε is −3.2 + 6.4i for the polarisation that absorbs most. By 5 eV that cross-section has risen further, to 88. The sphere's plasmon needs ε₁ near −3.5 and a small ε₂.", "The remaining notes are on the crystal's structure and ground state.", "Another structure of this formula, one from Alexandria in space group Pmmn, lies 36 meV per atom below the crystal."]}, "run_times": {"this_property": ["r²SCAN single point with independent-particle optics (12 atoms, 252 k-points, 126-point k-mesh for the optics, 166 bands, k·p interpolation between the k-points): 4.9 min on 4 vCPUs (Intel Xeon)."]}}